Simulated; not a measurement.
{"formula": "LaNiCu2Ga", "space_group": "Imm2", "property": "plasma frequency and Fermi velocity", "method": {"name": "r²SCAN", "program": "The DFT code and BoltzTraP2 26.3.1", "known_error": "In our tests on 28 metals, its plasma frequencies missed the measured ones by 13% in the median and were mostly too high, most of all in the magnets Fe and FeSn, at 1.7 and 2.6 times the measured."}, "notes": ["BoltzTraP2 interpolated the bands from 408 irreducible k-points. The sums over the Fermi surface are at 300 K, without spin–orbit coupling. The plasma frequency is Drude's, unscreened. All electrons are taken to have one mean free path λ, which isn't calculated. Correlations that make electrons heavier are left out."], "structure": {"cell": {"a": 4.004, "b": 4.128, "c": 10.375}, "sites": [["La", "2a", 0, 0, 0], ["Ni", "2a", 0, 0, 0.3859], ["Cu", "2a", 0, 0, 0.6214], ["Cu", "2b", 0, 0.5, 0.2582], ["Ga", "2b", 0, 0.5, 0.7558]], "relaxed_in": "r²SCAN", "starting_structure": "a calculated one from the Alexandria database"}, "values": {"plasma_frequency_eV": 5.04, "rms_fermi_velocity_1e5_m_per_s": 5.72, "resistivity_times_mean_free_path_1e-16_ohm_m2": 11.5, "lowest_plasma_frequency_eV": 3.19, "highest_plasma_frequency_eV": 5.82, "resistivity_times_mean_free_path_along_best_axis_1e-16_ohm_m2": 8.74, "resistivity_times_mean_free_path_along_worst_axis_1e-16_ohm_m2": 29.3}, "ground_state": {"method": "r²SCAN", "program": "dft", "energy_above_hull_meV_per_atom": 81, "magnetic_order": "none"}, "notes_on_the_results": {"notes": ["The plasma frequency is 5.82 eV along a, 5.65 along b and 3.19 along c, with a root mean square of 5.04. On their own k-mesh, these sums have 0.51 states per eV and atom at the Fermi level.", "The resistivity times λ is 8.74 × 10⁻¹⁶ Ω m² along a, 8.89 along b and 29.3 along c, with a harmonic mean of 11.5."]}, "run_times": {"this_property": ["r²SCAN single point with band energies, 3 runs (5 atoms, 480 k-points): from 22 s (bands at 152 k-points) to 36 s (bands at 408 k-points) on 4 vCPUs (AMD EPYC), summing to 84 s.", "BoltzTraP2, band interpolation and Boltzmann transport, 2 runs (5 atoms, 5 bands): 8 s (152 irreducible k-points) and 8 s (408 irreducible k-points) on 4 vCPUs (AMD EPYC).", "Together these used 6.7 vCPU-minutes."]}}